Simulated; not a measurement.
{"formula": "CsLi2HoI6", "space_group": "R-3", "property": "refractive index and optical absorption", "method": {"name": "r²SCAN+rVV10 by independent particles, moved to HSE06's gap, without excitons, local fields, phonons or spin–orbit coupling", "program": "our DFT code", "known_error": "We have no test with 4f electrons held in the core, and in our tests on 54 other crystals with direct gaps over 1.2 eV, it missed the refractive index measured below the gap by 3% on average."}, "notes": ["If p, d or f levels of I form a band edge, spin–orbit coupling mixes them, which can brighten a weak or forbidden transition, though not one that parity forbids. The 4f electrons of Ho are held in the core, so every transition from or to them is missing, and the real crystal can absorb light below these onsets.", "The onsets rest on HSE06's gap, which is too narrow in such halides, and leave out excitons, which lower a real edge and so take back part of that error. In our tests on five, that gap lay from 1.5 eV under the measured edge of absorption to 0.3 above it.", "The remaining notes are on the crystal's structure and ground state.", "Ho is calculated as trivalent, with its 4f electrons held in the core, so their moment and levels are left out. Its PAW file is pslibrary's, regenerated with an added f projector that was set by agreement with VASP.", "The gap in r²SCAN+rVV10 is usually too narrow, but the 4f levels that are left out, above all Pr's and Tb's, can really lie inside a wide gap, and make the real one narrower still.", "With spin–orbit coupling a gap in r²SCAN+rVV10 is usually too narrow, so it needn't be nearer the real one than the gap without.", "The ground state's values with spin–orbit coupling are our DFT code's without it, plus the changes that VASP finds in r²SCAN, since our DFT code can't add it with our PAW files that hold 4f electrons in the core."], "caution": "Some of these results are doubtful; see the notes after them.", "structure": {"cell": {"a": 7.437, "c": 27.358}, "sites": [["Cs", "3a", 0, 0, 0], ["Li", "6c", 0, 0, 0.1671], ["Ho", "3b", 0, 0, 0.5], ["I", "18f", 0.0024, 0.3393, 0.8956]], "relaxed_in": "r²SCAN+rVV10", "starting_structure": "a calculated one from the Alexandria database"}, "values": {"refractive_index_at_long_wavelengths": 1.85, "electronic_permittivity": 3.42, "refractive_index_at_589_nm": 1.9, "refractive_index_at_589_nm_by_polarisation": {"across c": 1.91, "along c": 1.89}, "birefringence_at_long_wavelengths": 0.015, "birefringence_at_589_nm": 0.02, "abbe_number": 22, "onset_of_direct_absorption_at_1_per_μm_eV": 4.59, "onset_above_band_gap_eV": 0.23, "onset_of_direct_absorption_at_10_per_μm_eV": 4.7, "direct_absorption_at_589_nm_per_μm": 0, "efficiency_of_an_ideal_solar_cell_0.5_μm_thick_by_direct_absorption_percent": 0.0}, "ground_state": {"method": "r²SCAN+rVV10", "program": "our DFT code", "energy_above_hull_meV_per_atom": 29, "magnetic_order_without_4f_moments": "none"}, "notes_on_the_results": {"notes": ["Every transition is moved up by 0.61 eV, which makes the least direct gap 4.55 eV, as in HSE06. The band gap in HSE06 is 4.36 eV, and without phonons nothing is absorbed between the two.", "The transition across r²SCAN+rVV10's least direct gap, at Γ, is weak: its Kane energy 2|p|²/m is 0.38 eV, as a mean over polarisations (0.56 across c and 0.00 along c). That is summed over the 2 transitions within about 0.03 eV of the lowest. The first transition at that point whose mean Kane energy is 1 eV or more lies 0.22 eV higher.", "The polarisations' onsets lie close together: their spread, from where one reaches 1 per μm to where all do, is 0.07 eV.", "Up to 12 eV, the mean ε₂, smoothed by 0.1 eV, has peaks of 4.4 at 5.3 eV and 6.1 at 7.8 eV.", "Spin–orbit coupling, which is left out, narrows the least direct gap by an estimated 0.39 eV, and may move the onsets by as much.", "The remaining notes are on the crystal's structure and ground state.", "The ground state's band edges weren't searched for again with spin–orbit coupling, so its gap with that may be too wide."]}, "run_times": {"this_property": ["Our DFT code, HSE06 single point with band energies (10 atoms, 16 k-points, bands at 3 k-points): 43 s on 16 vCPUs (AMD EPYC).", "Our DFT code, r²SCAN+rVV10 single point with independent-particle optics (10 atoms, 49 k-points, 141 bands, k·p interpolation between the k-points): 1.7 min on 4 vCPUs (Intel Xeon).", "Our DFT code, r²SCAN+rVV10 single point with independent-particle optics (10 atoms, 49 k-points, 1 k-point for the optics, 38 empty bands): 73 s on 4 vCPUs (Intel Xeon).", "Together these used 23 vCPU-minutes."]}}